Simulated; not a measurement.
{"formula": "B2AsP", "space_group": "I-42d", "property": "Seebeck coefficient against doping and temperature", "of": {"carriers": "holes"}, "method": {"name": "Boltzmann equation at a constant relaxation time, on HSE06's bands with spin–orbit coupling, as our own script fitted them to its levels and r²SCAN's", "program": "The DFT code and BoltzTraP2 26.3.1"}, "notes": ["BoltzTraP2 interpolated the bands from 415 k-points that symmetry leaves distinct, and misses further points near the edges by about 3 meV.", "Each mass is that of one parabolic band with as many holes and the same conductivity or Seebeck coefficient.", "The values without an axis are for grains of all orientations side by side.", "While one sign of carrier conducts, the coefficient depends on how the relaxation time changes with energy, and not on its length. The second set of values has scattering in proportion to the density of states, which in doped crystals missed measurements by more, nearly always falling short, and sometimes had the wrong sign.", "Doping only moves the Fermi level in the static crystal's bands, which is crude at 10²¹ per cm³. Phonon drag and polarons are left out, and whether the crystal can be so doped or so heated isn't calculated.", "The remaining notes are on the crystal's structure and ground state.", "The gap in r²SCAN is typically 20 to 30% too narrow, by our tests."], "caution": "Some of these results are doubtful; see the notes after them.", "values": {"net_doping_per_cm3": [1e+18, 1e+19, 1e+20, 1e+21], "seebeck_coefficient_microvolt_per_K": {"300 K": [462, 272, 121, 36], "600 K": [580, 384, 202, 69], "900 K": [644, 446, 256, 98]}, "seebeck_coefficient_with_scattering_by_density_of_states_microvolt_per_K": {"300 K": [375, 192, 70, 22], "600 K": [497, 303, 138, 44], "900 K": [568, 372, 191, 64]}, "seebeck_coefficient_by_axis_microvolt_per_K": {"a": {"300 K": [463, 273, 120, 36], "600 K": [580, 384, 202, 70], "900 K": [644, 446, 256, 99]}, "c": {"300 K": [461, 270, 122, 35], "600 K": [580, 384, 203, 68], "900 K": [644, 446, 256, 98]}}, "conductivity_over_relaxation_time_1e18_per_ohm_m_s": {"300 K": [0.072, 0.72, 6.9, 69], "600 K": [0.07, 0.7, 6.9, 68], "900 K": [0.069, 0.69, 6.9, 68]}, "conductivity_over_relaxation_time_by_axis_1e18_per_ohm_m_s": {"a": {"300 K": [0.072, 0.71, 6.9, 68], "600 K": [0.069, 0.69, 6.9, 68], "900 K": [0.069, 0.69, 6.8, 67]}, "c": {"300 K": [0.074, 0.73, 7.0, 69], "600 K": [0.071, 0.71, 7.0, 69], "900 K": [0.07, 0.7, 7.0, 69]}}, "undoped_seebeck_coefficient_microvolt_per_K": {"900 K": -92}, "undoped_seebeck_coefficient_with_scattering_by_density_of_states_microvolt_per_K": {"900 K": 38}, "undoped_seebeck_coefficient_by_axis_microvolt_per_K": {"a": {"900 K": -175}, "c": {"900 K": 115}}, "undoped_conductivity_over_relaxation_time_1e18_per_ohm_m_s": {"900 K": 0.00013}, "undoped_conductivity_over_relaxation_time_by_axis_1e18_per_ohm_m_s": {"a": {"900 K": 0.00014}, "c": {"900 K": 0.00011}}, "undoped_carriers_of_each_sign_per_cm3": {"900 K": 880000000000000.0}, "fermi_level_below_the_valence_band_top_eV": {"300 K": [-0.06, 0.0, 0.1, 0.36], "600 K": [-0.2, -0.08, 0.07, 0.35], "900 K": [-0.36, -0.18, 0.02, 0.34]}, "conductivity_mass_in_electron_masses": {"300 K": [0.39, 0.39, 0.41, 0.41], "600 K": [0.4, 0.4, 0.41, 0.41], "900 K": [0.41, 0.41, 0.41, 0.42]}, "seebeck_mass_in_electron_masses": {"300 K": [0.79, 0.81, 0.98, 1.2], "600 K": [0.98, 0.99, 1.1, 1.2], "900 K": [1.1, 1.1, 1.1, 1.2]}, "highest_power_factor_over_relaxation_time_1e10_W_per_m_K2_s": {"300 K": 11, "600 K": 36, "900 K": 67}, "doping_at_that_power_factor_per_cm3": {"300 K": 3e+20, "600 K": 4e+20, "900 K": 7e+20}, "seebeck_coefficient_at_that_power_factor_microvolt_per_K": {"300 K": 79, "600 K": 108, "900 K": 123}, "with_a_coefficient_of_at_least_100_microvolt_per_K": {"highest_power_factor_over_relaxation_time_1e10_W_per_m_K2_s": {"300 K": 11}, "doping_at_that_power_factor_per_cm3": {"300 K": 2e+20}, "seebeck_coefficient_at_that_power_factor_microvolt_per_K": {"300 K": 101}}, "gap_of_these_bands_eV": 1.82}, "structure": {"cell": {"a": 4.659, "c": 9.305}, "sites": [["B", "8d", 0.2684, 0.25, 0.125], ["As", "4a", 0, 0, 0], ["P", "4b", 0, 0, 0.5]], "relaxed_in": "r²SCAN", "starting_structure": "a calculated one from the Alexandria database"}, "ground_state": {"method": "r²SCAN", "program": "dft", "energy_above_hull_meV_per_atom": 17, "magnetic_order": "none"}, "notes_on_the_results": {"notes": ["The bands are r²SCAN's, corrected by a fit to HSE06's own levels at 58 k-points. Near the edges the fit misses a point that is left out of it by about 2 meV, on average.", "The bands have a gap of 1.82 eV, against a gap of 1.33 eV in r²SCAN with spin–orbit coupling.", "Within 0.3 eV of their top, the valence bands have maxima at Γ (one valley, shared by 2 bands) and at Γ (one valley, 0.14 eV lower).", "The undoped values hang on the gap, and the coefficient above all on the assumption that electrons and holes have the same relaxation time. At 900 K the two sets disagree even in its sign, so the bands alone don't settle it. At 900 K they hold only for a perfect crystal, since a real one's defects can outnumber so few carriers. At 900 K the coefficient can be tens of μV/K off, since the sums count no state over 18 kT from the Fermi level. At 300 and 600 K the gap is too wide for the sums to give them.", "The highest power factor is sought among the dopings of 10¹⁷ to 10²¹ per cm³ that give the coefficient the carriers' own sign, and leave the Fermi level within 0.5 eV of the gap. At 300 K its coefficient is under 100 μV/K in size, so the carriers' own conduction of heat would leave a poor thermoelectric."], "on_the_method": {"known_error": "In our only tests with gaps over 1 eV in r²SCAN, on three oxides and TiCoSb, whose gaps reach 2.2 eV, it fell short of all 14 measured coefficients, typically by a third."}}, "run_times": {"this_property": ["r²SCAN+SOC single point with band energies, 5 runs (8 atoms, 5×5×5 k-mesh): from 8 s (bands at 33 k-points) to 21 s (bands at 142 k-points) on 16 vCPUs (AMD EPYC), summing to 77 s.", "r²SCAN+SOC single point with band energies (8 atoms, 5×5×5 k-mesh, bands at 12 k-points): 13 s on 4 vCPUs (AMD EPYC).", "Gaussian-process model of a hybrid's correction to the bands, 3 runs: 2 to 5 s each on 4 vCPUs (AMD EPYC), summing to 11 s.", "HSE06+SOC single point with band energies, 2 runs (8 atoms, 75 k-points, light settings): 81 s (bands at 20 k-points) and 98 s (bands at 26 k-points) on 16 vCPUs (AMD EPYC).", "BoltzTraP2, band interpolation and Boltzmann transport (8 atoms, 18 bands, 415 irreducible k-points): 59 s on 4 vCPUs (AMD EPYC).", "BoltzTraP2, band interpolation and search for valleys (8 atoms, 18 bands, 415 irreducible k-points): 64 s on 4 vCPUs (AMD EPYC).", "Together these used 78 vCPU-minutes."]}}